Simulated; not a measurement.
{"formula": "Na2MgGeBr6", "space_group": "R3", "property": "effective masses", "method": {"name": "r²SCAN+rVV10 without spin–orbit coupling or phonons, as the bare bands' conductivity masses, averaged over each edge's carriers at 300 K", "program": "The DFT code and BoltzTraP2 26.3.1", "known_error": "We have no test on bands as narrow as its holes', whose masses depend strongly on the functional, and whose real carriers often hop as small polarons, while in our tests the electrons' masses of 12 semiconductors were 8% off HSE06's."}, "notes": ["A carrier's mass is the harmonic mean over directions.", "The distance to the next band is the least at one k-point, among the states within 0.1 eV of the edge.", "Coordinates of k are in the reciprocal axes of the conventional cell.", "The remaining notes are on the crystal's structure and ground state.", "The gap of a halide in r²SCAN+rVV10 is typically 25 to 35% too narrow, by our tests."], "structure": {"cell": {"a": 7.103, "c": 18.95}, "sites": [["Na", "3a", 0, 0, 0], ["Na", "3a", 0, 0, 0.4944], ["Mg", "3a", 0, 0, 0.6949], ["Ge", "3a", 0, 0, 0.1968], ["Br", "9b", 0.002, 0.3695, 0.4339], ["Br", "9b", 0.0449, 0.695, 0.2709]], "relaxed_in": "r²SCAN+rVV10", "starting_structure": "a calculated one from the Alexandria database"}, "values": {"electron_mass_mₑ": 0.87, "electron_masses_by_direction_mₑ": {"in the ab plane": 1.2, "along c": 0.56}, "electron_density_of_states_mass_mₑ": 1.9, "effective_density_of_conduction_states_at_300_K_per_cm3": 6.7e+19, "conduction_bottom_at": "zone-boundary point k = (0.5, 0, 0.5)", "distance_to_the_next_conduction_band_eV": 0.59, "hole_mass_mₑ": 5.3, "hole_masses_by_direction_mₑ": {"in the ab plane": 6.5, "along c": 4.0}, "hole_density_of_states_mass_mₑ": 11, "effective_density_of_valence_states_at_300_K_per_cm3": 9.7e+20, "valence_top_at": "zone-boundary point k = (0, 0.5, 1)", "distance_to_the_next_valence_band_eV": 0.63}, "ground_state": {"method": "r²SCAN+rVV10", "program": "dft", "energy_above_hull_meV_per_atom": 44, "magnetic_order": "none"}, "run_times": {"this_property": ["r²SCAN+rVV10 single point with band energies, 2 runs (10 atoms, 50 k-points): 11 s (bands at 1 k-point) and 24 s (bands at 40 k-points) on 4 vCPUs (Intel Xeon).", "r²SCAN+rVV10 single point with band energies, 4 runs (10 atoms, 50 k-points): from 18 s (bands at 258 k-points) to 34 s (bands at 320 k-points) on 16 vCPUs (Intel Xeon), summing to 1.7 min.", "BoltzTraP2, band interpolation and Boltzmann transport (10 atoms, 4 bands, 550 irreducible k-points): 6 s on 4 vCPUs (AMD EPYC).", "Together these used 29 vCPU-minutes."]}}